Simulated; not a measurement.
{"formula": "La3AgO", "space_group": "Cmcm", "property": "relaxed structure and formation energy", "method": {"name": "r²SCAN+rVV10", "program": "dft"}, "notes": ["A learned potential took the relaxation's first steps, and DFT finished it. No distortion of lower symmetry was looked for, except any that an order of spins or orbitals brings, so the crystal may be unstable against one.", "In our tests the cohesive energies of 22 transition metals missed by 0.4 eV per atom on average, and a compound carries its elements' errors in proportion.", "The states at the Fermi level are averaged over about 0.1 eV.", "A label such as La1 counts that element's sites, in the structure's order.", "The formation energy is relative to double hcp La, fcc Ag and O₂ molecules."], "caution": "Some of these results are doubtful; see the notes after them.", "values": {"formation_energy_eV_per_atom": -1.328, "cohesive_energy_eV_per_atom": 5.07, "band_gap_eV": 0.0, "states_at_fermi_level_per_eV_per_atom": 0.63, "unenhanced_sommerfeld_coefficient_mJ_per_K2_per_mol_of_atoms": 1.49, "density_g_per_cm3": 7.08, "volume_Å3_per_atom": 25.35, "magnetic_order": "antiferromagnetic", "kind_of_order_is_decided_in_this_method": true, "net_moment_μB_per_formula_unit": 0.0, "dimensions_of_bonding": 3, "is_polar": false, "nearest_neighbours_Å": {"La–O": 2.58, "La–Ag": 3.19}, "neighbours": {"La1": "2 O at 2.63 Å (148° apart), 3 Ag (2 at 3.21 and 1 at 3.93 Å) and 10 La (4 at 3.65, 4 at 3.73 and 2 at 3.86 Å)", "La2": "2 O at 2.58 Å (97° apart), 3 Ag (2 at 3.19 and 1 at 3.48 Å) and 10 La at 3.43 to 3.99 Å", "Ag": "9 La (8 at 3.19 to 3.48 and 1 at 3.93 Å) and 2 Ag at 3.86 Å", "O": "6 La (4 at 2.58 and 2 at 2.63 Å) [OLa₆ octahedron, angles 83 to 97°]"}, "energy_above_hull_meV_per_atom": null}, "structure": {"cell": {"a": 3.861, "b": 12.984, "c": 10.115}, "sites": [["La", "4c", 0, 0.0564, 0.25], ["La", "8f", 0, 0.3743, 0.0526], ["Ag", "4c", 0, 0.7539, 0.25], ["O", "4a", 0, 0, 0]], "relaxed_in": "r²SCAN+rVV10", "before_relaxation": {"source": "a calculated one from the Alexandria database", "space_group": "Cmcm", "cell": {"a": 3.89, "b": 13.121, "c": 10.123}, "sites": [["La", "4c", 0, 0.0548, 0.25], ["La", "8f", 0, 0.3758, 0.0526], ["Ag", "4c", 0, 0.7531, 0.25], ["O", "4a", 0, 0, 0]]}}, "notes_on_the_results": {"notes": ["The energy above the hull has no value, since the competing phases weren't searched for spins that no one atom holds, which could lower them too. Nor were the elements, so the formation energy may be too low. The crystal's state without spin lies at least 32 meV per atom above the hull, by our list of measured and predicted phases in the same method, and perhaps much more. Another structure of this formula, one built by analogy with a form of La₃AuO, in space group Pnma, lies 12 meV per atom below the crystal's state without spin.", "The spin density's absolute value adds up to 1.42 μB per formula unit, and the moments within atomic spheres, without their signs, to 0.20. Before it's relaxed, this state lies 7.2 meV per atom below the one without spin. DFT often gives a metal weak moments that the real one lacks, so this one's may not be real.", "In its magnetic order, a distortion strains the crystal by up to 0.6% and shifts atoms by up to 0.02 Å, which is averaged out in the structure that is given."], "on_the_method": {"known_error": "On compounds with a large volume per atom in our tests, it missed measured formation enthalpies by 0.06 eV per atom and volumes by 1.7% on average. Its competing phases and elements may have used any of our builds. Put on one zero, their energies agreed within 0.13 meV per atom in nine of ten, but about one magnetic run in fifty ended in another state."}}, "run_times": {"relaxation_and_ground_state": ["The learned potential PET-MAD, first guess at the structure, which DFT may not use (10 atoms): 19 s on 4 vCPUs (AMD EPYC).", "r²SCAN+rVV10 single point, 2 runs (10 atoms): 15 s (144 k-points, light settings) and 40 s (48 k-points, spin-polarised) on 4 vCPUs (AMD EPYC).", "r²SCAN+rVV10 single point, 16 runs: from 10 s (10 atoms, 144 k-points, spin-polarised, light settings) to 92 s (20 atoms, 72 k-points, spin-polarised, light settings) on 16 vCPUs (AMD EPYC), summing to 7.1 min.", "r²SCAN+rVV10 relaxation, 2 runs (10 atoms): 14 s (160 k-points, 6 steps) and 19 s (432 k-points, 4 steps) on 16 vCPUs (AMD EPYC).", "r²SCAN+rVV10 single point, 4 runs (20 atoms, spin-polarised): from 5.1 min (240 k-points) to 24 min (432 k-points) on 16 vCPUs (Intel Xeon), summing to 62 min.", "r²SCAN+rVV10 single point, 17 runs: from 22 s (10 atoms, 96 k-points, light settings) to 10 min (20 atoms, 48 k-points, spin-polarised, light settings) on 4 vCPUs (Intel Xeon), summing to 65 min.", "r²SCAN+rVV10 relaxation, 3 runs (20 atoms, spin-polarised): from 96 s (80 k-points, 5 steps) to 4.6 min (320 k-points, 3 steps) on 16 vCPUs (Intel Xeon), summing to 8.4 min.", "r²SCAN+rVV10 single point with band energies (20 atoms, 320 k-points, bands at 143 k-points, spin-polarised): 7.5 min on 16 vCPUs (Intel Xeon).", "Together these used 27 vCPU-hours."]}}